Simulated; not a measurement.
{"formula": "RaCl4", "space_group": "C2/m", "property": "relaxed structure and formation energy", "method": {"name": "r²SCAN+rVV10", "program": "dft", "known_error": "On compounds with a large volume per atom in our tests, it missed measured formation enthalpies by 0.06 eV per atom and volumes by 1.7% on average."}, "notes": ["The values with spin–orbit coupling rest on a further run, with no atom moved. All the others leave it out.", "The hull is built from a list of measured and predicted phases of these elements, in the same method. Most of those were relaxed by a learned potential and then loosely by DFT, which in a few left the potential's cell as it was.", "A label such as Cl1 counts that element's sites, in the structure's order.", "The formation energy is relative to bcc Ra and Cl₂ molecules.", "Nearly all the compounds of Ra from which the hull is built are copies of like elements' compounds, so a missing competing phase is likelier than usual.", "Radium has no stable isotope, so this crystal is radioactive.", "The gap of a halide in r²SCAN+rVV10 is typically 25 to 35% too narrow, by our tests."], "structure": {"cell": {"a": 8.99, "b": 5.302, "c": 6.902, "beta": 122.57}, "sites": [["Ra", "2a", 0, 0, 0], ["Cl", "4i", 0.2553, 0, 0.8125], ["Cl", "4i", 0.426, 0, 0.5767]], "relaxed_in": "r²SCAN+rVV10", "before_relaxation": {"source": "a guess, made by putting other elements into another crystal's structure, with its cell estimated from like compounds, by learned potentials and a fit to DFT's volumes", "space_group": "P-1", "cell": {"a": 5.148, "b": 7.937, "c": 7.992, "alpha": 70.31, "beta": 87.6, "gamma": 84.24}, "sites": [["Ra", "2i", 0.2066, 0.1046, 0.2128], ["Cl", "2i", 0.0627, 0.4821, 0.7759], ["Cl", "2i", 0.2632, 0.1294, 0.5995], ["Cl", "2i", 0.2914, 0.7873, 0.0445], ["Cl", "2i", 0.3523, 0.6487, 0.6237]]}}, "values": {"formation_energy_eV_per_atom": -1.835, "energy_above_hull_meV_per_atom": 30, "cohesive_energy_eV_per_atom": 3.22, "band_gap_eV": 2.89, "gap_is_direct": false, "least_direct_gap_eV": 2.94, "density_g_per_cm3": 4.41, "volume_Å3_per_atom": 27.72, "magnetic_order": "none", "formation_energy_with_spin_orbit_eV_per_atom": -1.833, "band_gap_with_spin_orbit_eV": 2.88, "least_direct_gap_with_spin_orbit_eV": 2.94, "dimensions_of_bonding": 3, "is_polar": false, "nearest_neighbours_Å": {"Cl–Cl": 2.1, "Ra–Cl": 3.18}, "neighbours": {"Ra": "12 Cl (6 at 3.18 to 3.24 and 6 at 3.73 to 3.75 Å) [2 more Cl at 4.35 Å]", "Cl1": "1 Cl at 2.77 Å and 3 Ra (1 at 3.18 and 2 at 3.24 Å)", "Cl2": "2 Cl at 2.10 and 2.77 Å (176° apart) and 3 Ra (2 at 3.73 and 1 at 3.75 Å)"}, "lowest_mixture_of_other_formulas": [{"formula": "RaCl2", "space_group": "Pnma", "share_of_atoms": 0.6, "formation_energy_eV_per_atom": -2.971, "structure_is_by_analogy": true}, {"formula": "Cl2", "space_group": "Cmce", "share_of_atoms": 0.4, "formation_energy_eV_per_atom": -0.207, "structure_is_from": "the Materials Project"}], "energy_above_that_mixture_meV_per_atom": 30}, "notes_on_the_results": {"notes": ["DFT reaches this structure both by itself and after a learned potential has taken the relaxation's first steps. No distortion of lower symmetry was looked for, except any that an order of spins or orbitals brings, so the crystal may be unstable against one.", "The crystal's relaxation began in space group P-1 with 10 atoms in the primitive cell, and ended within 0.03 Å of the higher symmetry of space group C2/m.", "Through its 12 Cl, Ra shares faces with 2 Ra, and edges with 8 Ra.", "Another structure of this formula, one built by analogy with a form of SrCl₄, in space group P-1, lies 6 meV per atom above the crystal.", "No moments survive from a start with parallel spins.", "The band gap is indirect, from the zone-boundary point k = (0.5, 0.5, 0) to a point near k = (0.83, 0.03, 0.11). The least direct gap lies at the zone-boundary point k = (0.5, 0.5, 0). Here k is in the reciprocal axes of the conventional cell."]}, "run_times": {"relaxation_and_ground_state": ["The learned potential PET-MAD, first guess at the structure, which DFT may not use (10 atoms): 14 s on 4 vCPUs (AMD EPYC).", "r²SCAN+rVV10 single point, 2 runs (10 atoms, 36 k-points, spin-polarised): 25 s each on 16 vCPUs (AMD EPYC).", "r²SCAN+rVV10 single point, 2 runs (5 atoms): 13 s (48 k-points) and 31 s (60 k-points, spin-polarised) on 4 vCPUs (Intel Xeon).", "r²SCAN+rVV10 relaxation, unconverged (10 atoms, 36 k-points, 30 steps): 3.7 min on 16 vCPUs (AMD EPYC).", "r²SCAN+rVV10 relaxation, 7 runs: from 10 s (5 atoms, 294 k-points, 2 steps) to 5.5 min (10 atoms, 36 k-points, 27 steps) on 16 vCPUs, summing to 9.4 min.", "r²SCAN+rVV10 relaxation (5 atoms, 60 k-points, 7 steps): 74 s on 4 vCPUs (Intel Xeon).", "r²SCAN+rVV10 single point with band energies, 4 runs (5 atoms, 60 k-points): from 15 s (bands at 30 k-points) to 20 s (bands at 116 k-points) on 4 vCPUs (Intel Xeon), summing to 68 s.", "r²SCAN+rVV10+SOC single point with band energies (5 atoms, 48 k-points, bands at 13 k-points): 31 s on 4 vCPUs (AMD EPYC).", "Together these used 4.0 vCPU-hours."]}}